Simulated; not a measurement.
{"formula": "YIrIn5", "space_group": "P4/mmm", "property": "surface energy and work function", "of": {"face": "(0 0 1)", "terminations": ["2 In, with Ir at 1.48 Å beneath it as cut", "YIn, with 2 In at 2.24 Å beneath it as cut"]}, "method": {"name": "r²SCAN on a slab", "program": "dft", "known_error": "In our r²SCAN tests, work functions were 0.2 eV too low on average and up to 0.7 (37 faces of 16 crystals), and five elements' mean surface energies within 21% of measurement; compounds' are untested."}, "notes": ["The surface stress is rough: in our test on one face of a metal, it went from 0.8 to 1.9 N/m with the mesh and the thickness.", "The cut breaks 18.5 In–In (3.23 Å) and 18.5 Y–In (3.23 Å) bonds per nm², for the two new faces together.", "The slab's two sides differ, so its energy and stress are their means, and any pair of numbers is in the order of the terminations.", "The slab is bare and stoichiometric. A learned potential (PET-OMat) chose its cut and starting positions, from which r²SCAN relaxed it, with its middle held. A reconstruction may have been missed, and no other thickness was tried.", "The values leave out spin–orbit coupling."], "values": {"mean_surface_energy_J_per_m2": 0.95, "work_function_eV": [4.09, 3.62], "mean_tensile_surface_stress_averaged_over_directions_N_per_m": 1.4, "outer_atoms_move_out_from_slab_middle_A": [{"In": 0.08}, {"Y": -0.16, "In": -0.01}]}, "structure": {"cell": {"a": 4.644, "c": 7.444}, "sites": [["Y", "1a", 0, 0, 0], ["Ir", "1b", 0, 0, 0.5], ["In", "1c", 0.5, 0.5, 0], ["In", "4i", 0, 0.5, 0.3012]], "relaxed_in": "r²SCAN", "starting_structure": "a calculated one from the Open Quantum Materials Database", "slab": {"atoms": 14, "thickness_A": 14.9, "surface_cell": {"a": 4.64, "b": 4.64, "gamma": 90.0}}}, "ground_state": {"method": "r²SCAN", "program": "dft", "energy_above_hull_meV_per_atom": 0, "magnetic_order": "none"}, "notes_on_the_results": {"notes": ["Another cut of this face gives 1.02 J/m²."]}, "run_times": {"this_property": ["The learned potential PET-OMat, first guess at the structure, which DFT may not use (7 atoms): 7 s on 4 vCPUs (Intel Xeon).", "The learned potential PET-OMat, screening and relaxations of candidate slabs, 3 runs (at most 112 atoms): from 47 s (1 face) to 4.2 min (13 faces) on 16 vCPUs (AMD EPYC), summing to 5.8 min.", "r²SCAN relaxation in a fixed cell, 5 runs (cell with vacuum): from 21 s (14 atoms, 64 k-points, 4 steps) to 2.0 min (42 atoms, 24 k-points, 6 steps) on 16 vCPUs (Intel Xeon), summing to 5.4 min.", "r²SCAN single point, 6 runs: from 13 s (14 atoms, 9×9×9 k-mesh) to 94 s (35 atoms, 54 k-points, cell with vacuum) on 16 vCPUs (Intel Xeon), summing to 6.0 min.", "r²SCAN single point, 4 runs: from 27 s (7 atoms, 1,296 k-points) to 77 s (7 atoms, 1,458 k-points) on 4 vCPUs (Intel Xeon), summing to 3.8 min.", "Together these used 4.9 vCPU-hours.", "These runs were for 5 cuts of its faces together."]}}